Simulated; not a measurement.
{"formula": "RbBr", "space_group": "Pm-3m", "property": "dielectric response", "method": {"name": "r²SCAN perturbation theory for the field, and r²SCAN+rVV10 finite displacements for the vibrations, at 0 K", "program": "dft", "known_error": "In our tests against measurements, in r²SCAN, electronic permittivities of main-group and closed-shell compounds were typically 4% too high (65 crystals), and static ones under 20 were 4% off (85, mostly measured at room temperature)."}, "notes": ["The indices and the reflectance, at normal incidence, hold well below the gap and above the vibrations, and the polarisability is by Clausius and Mossotti's relation.", "The listed frequencies are harmonic, at Γ and transverse, with each degenerate set given once. Stability away from Γ wasn't calculated.", "The remaining notes are on the crystal's structure and ground state.", "The gap of a halide in r²SCAN+rVV10 is typically 25 to 35% too narrow, by our tests."], "structure": {"cell": {"a": 4.076}, "sites": [["Rb", "1a", 0, 0, 0], ["Br", "1b", 0.5, 0.5, 0.5]], "relaxed_in": "r²SCAN+rVV10", "starting_structure": "a calculated one from the Materials Project"}, "values": {"static_permittivity": 6.29, "electronic_permittivity": 2.79, "ionic_permittivity": 3.5, "refractive_index": 1.67, "principal_refractive_indices": [1.671, 1.671, 1.671], "birefringence": 0.0, "reflectance_below_the_gap": 0.063, "electronic_polarisability_Å3_per_formula_unit": 6.04, "static_permittivity_tensor": [[6.29, 0, 0], [0, 6.29, 0], [0, 0, 6.29]], "electronic_permittivity_tensor": [[2.79, 0, 0], [0, 2.79, 0], [0, 0, 2.79]], "born_charges_e": [{"site": "Rb", "mean": 1.21}, {"site": "Br", "mean": -1.21}], "infrared_active_frequencies_cm-1": [86], "permittivity_that_each_adds": [3.5], "other_optical_frequencies_cm-1": [], "highest_polar_longitudinal_frequency_cm-1": 129}, "measured": ["Measured on RbBr (NaCl type, Fm-3m): electronic permittivity 2.34.", "Measured on RbBr (NaCl structure, Fm-3m): electronic permittivity 2.33 (square of refractive index).", "Measured on RbBr (rock-salt, Fm-3m): electronic permittivity 2.33 (square of optical refractive index).", "Measured on RbBr (Fm-3m): highest zone-centre phonon 88 cm⁻¹ (film, far-infrared transmission).", "Measured on RbBr (rocksalt, Fm-3m): refractive index 1.55 (single crystal).", "Measured on RbBr (fcc, Fm-3m): refractive index 1.5528 (at 589 nm).", "Measured on RbBr (rock salt, Fm-3m): static permittivity 5.", "Measured on RbBr (NaCl structure, Fm-3m): static permittivity 4.9 (298 K).", "Measured on RbBr (Fm-3m): zone-centre LO phonon 129 cm⁻¹ (at 77 or 295 K).", "Measured on RbBr (Fm-3m): zone-centre LO phonon 129 cm⁻¹.", "Measured on RbBr (Fm-3m): zone-centre LO phonon 3.804 THz."], "ground_state": {"method": "r²SCAN+rVV10", "program": "dft", "energy_above_hull_meV_per_atom": 0, "magnetic_order": "none"}, "notes_on_the_results": {"notes": ["The ions' part of the static permittivity comes from the vibration at 86 cm⁻¹, whose kinetic energy is 52% Br and 48% Rb.", "The structure's symmetry forbids piezoelectricity."]}, "run_times": {"this_property": ["r²SCAN+rVV10 finite-difference Γ-point phonons with their ground state (2 atoms, 128 k-points): 14 s on 4 vCPUs (Intel Xeon).", "r²SCAN DFPT permittivity and Born charges with their ground state (2 atoms, 128 k-points, further k-points of its own for the field's response): 11 s on 4 vCPUs (Intel Xeon).", "Together these used 1.7 vCPU-minutes."]}}